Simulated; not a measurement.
{"formula": "La2CuSbS5", "space_group": "Cmc2_1", "property": "Mössbauer parameters", "of": {"nucleus": "121Sb"}, "method": {"name": "r²SCAN", "program": "dft", "known_error": "In our tests its isomer shifts missed 16 measured ones by 0.5 mm/s on average, and its quadrupole couplings missed 83 measured ones of various elements, three of them Sb's, by 10% in the median."}, "notes": ["The parameters are for atoms at rest. Velocities are for the γ ray of 37.13 keV. The coupling is eQVzz, for the ground level's tabulated quadrupole moment Q of −543 mb (Stone, IAEA, INDC(NDS)-0833, 2021).", "The isomer shift is against InSb, from the density at the nucleus by a straight line that is fitted to the measured shifts of 16 sites. In our tests that line put InSb itself at +0.47 mm/s, and not at zero. How well it ranks similar crystals hasn't been tested.", "Spin–orbit coupling is left out, which can move the gradients at and beside Sb. In our tests it moved some heavy elements' by next to nothing, and Bi's in Bi₂Se₃ by over half.", "The remaining notes are on the crystal's structure and ground state.", "r²SCAN puts Cu's and Ag's filled d levels too high, so such a compound's gap is typically 0.6 to 1.1 eV too narrow, and can close."], "caution": "The crystal's structure or ground state is in some doubt; see the notes after the results.", "structure": {"cell": {"a": 4.065, "b": 17.515, "c": 11.884}, "sites": [["La", "4a", 0, 0.119, 0], ["La", "4a", 0, 0.1237, 0.3713], ["Cu", "4a", 0, 0.2479, 0.5665], ["Sb", "4a", 0, 0.4072, 0.2033], ["S", "4a", 0, 0.0317, 0.6041], ["S", "4a", 0, 0.2988, 0.3719], ["S", "4a", 0, 0.3083, 0.0291], ["S", "4a", 0, 0.3518, 0.6816], ["S", "4a", 0, 0.495, 0.3867]], "relaxed_in": "r²SCAN", "starting_structure": "a calculated one from the Alexandria database"}, "values": {"sites": {"Sb": {"isomer_shift_mm_per_s": -8.09, "quadrupole_coupling_mm_per_s": -2.13, "Vzz_1e21_V_per_m2": 4.85, "asymmetry": 0.57, "Vzz_axis": "along a"}}}, "ground_state": {"method": "r²SCAN", "program": "dft", "energy_above_hull_meV_per_atom": 92, "magnetic_order": "none"}, "notes_on_the_results": {"notes": ["By Löwdin's projections, Sb's valence shell holds 1.91 s and 2.32 p electrons, of which the p orbital along the axis of Vzz holds 0.75 electrons, and the two across it 0.78 each on average. These counts move charge from anions to cations, so they compare only between sites with like neighbours, and to about 0.03 electron. In our tests an imbalance of under 0.2 electron followed the gradient poorly. In a few test crystals an s electron was worth about −19 mm/s of shift, and a p electron +1.", "The remaining notes are on the crystal's structure and ground state.", "Another structure of this formula, one from the Materials Project in space group Ima2, lies 90 meV per atom below the crystal."]}, "run_times": {"this_property": ["r²SCAN single point with electric field gradients (18 atoms, 120 k-points): 53 s on 4 vCPUs (AMD EPYC).", "r²SCAN single point (18 atoms, 120 k-points): 78 s on 4 vCPUs (AMD EPYC).", "Together these used 8.7 vCPU-minutes."]}}